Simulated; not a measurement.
{"formula": "Hf2AuC", "space_group": "R-3m", "property": "optical response and colour of a metal", "method": {"name": "r²SCAN", "program": "dft", "known_error": "In our tests on 21 metals, its reflectance near 633 nm missed the measured one by 4 percentage points in the median, but by 19 to 28 in copper, TiN and AuAl₂, and in an earlier test by 38 in VN."}, "notes": ["The spectrum is that of independent particles, without local fields or spin–orbit coupling. The free electrons' damping isn't calculated, but taken as 0.1 eV. The transitions between bands are smeared by 0.1 eV, and their lifetimes, which would smooth peaks and dips, are left out.", "A reflectance is a flat surface's at normal incidence, and the colour is that of its mirror reflection in daylight. They and ε are means over polarisations. The film is free-standing and has that mean ε, and the sunlight is AM1.5G. The sphere is far smaller than the wavelength, and a value for a range is a mean over photon energy. The dip is the lowest clear local minimum from 390 to 750 nm, and its place is only rough.", "r²SCAN puts the filled d bands of Au too high, so any transitions from them begin too low, in a true metal by some tenths of an eV.", "The lowest plasmon is taken as the first energy at which ε₁ rises through zero with an ε₂ under 2, or under 5 if that zero is sharp. The strongest peak of energy loss can lie far higher. Over 8 eV ε₁ often grazes zero, so the plasmon can be many eV wide, and another zero could have counted. Its energy hasn't been tested against measurement."], "caution": "The crystal's structure or ground state is in some doubt; see the notes after the results.", "structure": {"cell": {"a": 3.284, "c": 21.109}, "sites": [["Hf", "6c", 0, 0, 0.2272], ["Au", "3a", 0, 0, 0], ["C", "3b", 0, 0, 0.5]], "relaxed_in": "r²SCAN", "starting_structure": "a calculated one from the Alexandria database"}, "values": {"unscreened_plasma_energy_of_free_electrons_eV": 4.01, "least_unscreened_plasma_energy_over_polarisations_eV": 2.73, "polarisation_of_plasmon_and_onset": "across c", "lowest_plasmon_eV": 12.75, "interband_onset_eV": null, "reflectance_percent": {"450 nm": 37, "550 nm": 47, "633 nm": 59, "650 nm": 60}, "permittivity_at_633_nm": {"ε1": -5.2, "ε2": 14}, "dip_in_reflectance": {"wavelength_nm": 400, "reflectance_percent": 33}, "interband_ε2": {"0.5 eV": 28, "0.75 eV": 28, "1 eV": 29, "1.25 eV": 40, "1.5 eV": 27, "2 eV": 13, "3 eV": 8.1, "5 eV": 6.9}, "plasmonic_quality_−ε1/ε2_at_633_nm": 0.37, "colour_CIELAB": {"L*": 75, "a*": 7, "b*": 13, "C*": 15}, "sunlight_absorbed_by_an_opaque_piece_percent": 46, "daylight_through_a_10_nm_film_percent": 40, "width_of_hyperbolic_range_eV": 0.0, "absorption_of_a_small_sphere_in_water_um2_per_um3": {"400 to 700 nm": 21, "700 to 1350 nm": 4.7}, "mean_interband_ε2_from_800_to_2500_nm": 31}, "ground_state": {"method": "r²SCAN", "program": "dft", "energy_above_hull_meV_per_atom": 51, "magnetic_order": "none"}, "notes_on_the_results": {"notes": ["The free electrons' plasma energy is 4.01 eV (4.5 across c and 2.7 along c). The plasmon is given for light polarised across c, where the crystal conducts best. That polarisation's ε₁ first rises through zero at 0.72 eV, but with an ε₂ of 33 that is too damped to count as a plasmon. The lowest zero that is sharp, or has little loss, is the plasmon at 12.75 eV.", "Up to 8 eV, the mean ε₂ of the transitions between bands has local peaks of 40 at 1.2 eV, 11 at 4.0 eV and 8.8 at 5.4 eV. For light polarised across c, the ε₂ of the transitions between bands is already over 1 at 0.3 eV, the lowest energy that is looked at, so no onset is given. A clear window, in which it stays under 1 just above the plasmon, is looked for only where the plasmon lies under 5 eV.", "At 633 nm, by axis, ε is −9.7 + 13i across c and 3.6 + 16i along c. Depending on the polarisation, it reflects 65% across c and 46% along c, a contrast of 19 points.", "Between 0.5 and 5 eV, a small sphere of it in water absorbs with its most prominent peak at 2.32 eV, where its cross-section for each volume is 26 μm² per μm³ and ε is −2.3 + 8.0i for the polarisation that absorbs most. By 5 eV that cross-section has risen further, to 41. The sphere's plasmon needs ε₁ near −3.5 and a small ε₂.", "From 1.27 eV to 2.44 eV, ε₁ is negative for one polarisation and positive for another, and that is the widest of several such stretches. But to count as hyperbolic it has to be larger in size than ε₂ in both, and no such range is 0.05 eV wide. Within that stretch it comes nearest at 1.64 eV, where ε is −14 + 25i across c and 6.2 + 16i along c.", "The remaining notes are on the crystal's structure and ground state.", "Another structure of this formula, one from OQMD in space group Cmcm, lies 46 meV per atom below the crystal."]}, "run_times": {"this_property": ["r²SCAN single point with independent-particle optics (4 atoms, 968 k-points, 69 bands, k·p interpolation between the k-points): 51 s on 4 vCPUs (Intel Xeon)."]}}